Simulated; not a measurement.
{"property": "capture of carriers at a defect's level", "host": "4H-SiC", "formula": "SiC", "space_group": "P6_3mc", "defect": "an interstitial O", "symbol": "O_i", "level": "(+1/0)", "method": "Every value is calculated by DFT, and not measured, in our plane-wave PAW DFT code. Each is under its method's name: the screened hybrid HSE06; DD-r²SCAN, which is r²SCAN with a share of 1/ε∞ = 0.151 of unscreened exact exchange; the middle-range hybrid HISS; or plain r²SCAN, whose gap is too narrow. The cell has 160 sites, on r²SCAN's lattice, with a shifted 2×2×2 k-mesh and smooth cutoffs centred on 510 eV (HSE06 and HISS) and 540 eV (DD-r²SCAN and r²SCAN). Each charge's start came from a search of many sites, shapes and spins in r²SCAN and HSE06, on an earlier build. HSE06 relaxed those starts. To find two states that a downhill path joins, one charge's structure is then given the other charge and relaxed. Each method relaxed both states at those spins, and followed each along the line through the minima, with closed shells kept unpolarised. Lower electronic states were searched for at both minima's structures, and not at the other points. The points take a looser SCF tolerance than the default, which moved a test's energy by under 0.2 meV. Where the carrier leaves its orbital on the defect, the difference of the two curves is extended as a straight line. Levels have Kumagai and Oba's correction (Phys. Rev. B 89, 195205), and count from that method's own band edges. The ions beyond the cell are added, as a second vibration that a point charge displaces, to the relaxation energies, Huang–Rhys factors, light, barriers and cross-sections. Cross-sections follow Alkauskas, Yan and Van de Walle (Phys. Rev. B 90, 075202), on each method's anharmonic curves. All take HSE06's electron–phonon coupling with the bands within 26 meV of the edge, uncorrected for the cell's charge, and a point charge's Sommerfeld factor at HSE06's harmonic mean mass. That analysis is by our own code. There is no spin–orbit coupling, dispersion term, vibrational entropy or narrowing of the gap by vibrations.", "lab_check": {"result": "This kind missed most of the marks that were set before it was compared with measurements. Only its levels passed. The figures are HSE06's, mostly for Si, Ge and GaN, and no gate oxide or silicon nitride was checked.", "levels": "Passed in HSE06 and DD-r²SCAN, and missed in the other two. 55 of 57 were found, and missed by 0.13 eV on average (10% of the gap), and by up to 0.67. DD-r²SCAN's missed by 0.13, HISS's by 0.18 and r²SCAN's by 0.28. Differences within a host missed by 0.14 eV, which is 90% of their mean size, though those over 0.2 eV had the right sign in 93% of pairs. The only three in oxides (Ga₂O₃ and ZnO) were all about 0.4 eV too shallow (34 to 71% of their depth). HSE06's gaps of GaN and AlN are 8% too narrow, and the other hybrids' 5 to 16% too wide. Oxides' gaps may be further off.", "relaxation_energies": "Missed. 20 were too large by 0.17 eV on average (53% of the measured mean), as an offset and not a factor, and the other hybrids' were larger still. In GaN about 0.07 eV of that comes from how the measured ones are defined. Changes within a host were good to 28%, and those over 0.1 eV had the right sign in 96% of pairs. Ten phonon energies were 37% too low, largely as they leave out the ions beyond the cell.", "light": "Missed. All 16 energies were too low, by 0.45 eV on average (17%; DD-r²SCAN's missed by 12% and HISS's by 11%) and by up to 1.3 in ZnO, though changes over 0.2 eV within a host all had the right sign. Ten widths in GaN were within 11% on average, but their order was unreliable.", "cross_sections": "Missed badly. 30 of 44 got a value. The 16 that release under three times their relaxation energy were off by a median factor of 10, and by up to 10⁵. The other 14 were off by a median factor of about 6,000, and by up to 10¹⁰ or more, nearly all too low, as were all 7 at attractive centres.", "barriers": "Missed. The cross-sections' own had a value for only 11, which missed by 0.02 eV on average, or as much as their size. Of the 16 classical barriers on the curves, 8 were under 0.1 eV, and the rest were 0.12 to 2.3 eV. So a high barrier or a small cross-section here doesn't show that the real capture is slow."}, "known_error": "A random sample, of 69 levels of 25 defects, was repeated in HSE06 in a cell about twice as large, at one k-point. In gaps over 2 eV the levels moved by 0.3% of the gap on average, the relaxation energies by 1.5% of their mean and the barriers by 5% of theirs. In narrower gaps those were 1.3%, 7% and 27%, the last mostly in a few cases. Cross-sections typically moved under twofold, but at worst by over 10⁵ (in Ge). By the later, fuller set of those repeats, about one in nine distances between the minima, and one in seven Huang–Rhys factors, moved by 10% or more. Searching 26 crossings in all coordinates changed their barriers by about 20% of their mean, and lowered 5 by over 0.1 eV. In a small cell, VASP's HSE06 repeated 172 sums of the two relaxation energies to 0.3% of their mean in the wider gaps, and to 0.5% in the narrower. In one more it ended in another electronic state, and was 55% higher. A barrier that rests on an extended curve is rough. Searching 61 defects again, with three times the random moves, found a lower state at 7 of their 183 stable charges (4%).", "definitions": "Q is the mass-weighted distance along the straight line from the higher charge's minimum (x = 0) to the lower's (x = 1). A charge's relaxation energy is its energy at the other's structure above its own minimum. Its phonon energy is from the cell's curvature along Q about that minimum, and its Huang–Rhys factor counts the phonons in its relaxation. A barrier on the curves is the least classical energy at which the two states meet, with the carrier at its band's edge. Tunnelling or a crossing off the line can make a real activation energy far lower, and a repulsive centre's field adds to it. Marcus's is (released − λ)²/4λ, for the mean relaxation energy λ, where the two are within twofold. A capture is inverted if it releases more than the final charge's relaxation energy. Light's energies are vertical ones, between the level and that band's edge. They're given where they lie in the gap and both charges keep the carrier on the defect, and don't show that it glows. A width is at half height, for a Gaussian. It takes one vibration along the line for all those in the cell, and so is narrower than they would give wherever soft and stiff ones both take part. A cross-section is for direct capture by many phonons alone, into one final structure, and is the coefficient over √(3kT/m), with the density-of-states mass. It leaves out capture through excited or hydrogen-like states, other vibrations, Auger capture and light, so a real one can be far larger. The carrier is taken to be in its band, though many oxides trap holes by themselves. A host's atom between the sites, with an empty site beside it, has sometimes just swung aside by about 1 Å, with its bonds whole. A small v is a vacancy.", "notes_with_values_in_HSE06_unless_they_name_another_method": ["Some of these results are doubtful; see the notes after them."], "band_gap_eV": {"HSE06": 3.14, "DD-r²SCAN": 3.5, "HISS": 3.68, "r²SCAN": 2.61}, "level_above_valence_band_eV": {"HSE06": 0.57, "DD-r²SCAN": 0.79, "HISS": 0.92, "r²SCAN": 0.26}, "distance_between_the_minima_u½Å": {"HSE06": 3.71, "DD-r²SCAN": 3.65, "HISS": 3.64, "r²SCAN": 3.68}, "longest_move_of_an_atom_Å": {"HSE06": 0.46, "DD-r²SCAN": 0.46, "HISS": 0.46, "r²SCAN": 0.46}, "part_of_each_relaxation_energy_from_ions_beyond_the_cell_eV": 0.09, "states": [{"charge": 1, "net_spin_μB": 1, "structure_in_HSE06": "One O lies 0.80 Å from a 4-fold site of C, with 1 C at 1.38 Å and 2 Si at 1.75 to 1.76 Å. Of the host's other atoms, these have drawn apart: Si–C from 1.88 to 2.55 Å and Si–C from 1.88 to 2.53 Å.", "relaxation_is_a_rough_one_from_an_extended_curve_in": "HSE06, DD-r²SCAN, HISS and r²SCAN", "relaxation_energy_eV": {"HSE06": 1.21, "DD-r²SCAN": 1.3, "HISS": 1.5, "r²SCAN": 0.96}, "phonon_energy_meV": {"HSE06": 43, "DD-r²SCAN": 43, "HISS": 45, "r²SCAN": 42}, "Huang_Rhys_factor": {"HSE06": 27.0, "DD-r²SCAN": 29.0, "HISS": 32.0, "r²SCAN": 21.0}}, {"charge": 0, "net_spin_μB": 0, "structure_in_HSE06": "One O lies 0.97 Å from a 4-fold site of C, with 1 C at 1.40 Å and 2 Si at 1.59 to 2.08 Å. Of the host's other atoms, these have drawn apart: Si–C from 1.88 to 2.78 Å.", "relaxation_energy_eV": {"HSE06": 1.4, "DD-r²SCAN": 1.39, "HISS": 1.46, "r²SCAN": 1.33}, "phonon_energy_meV": {"HSE06": 64, "DD-r²SCAN": 64, "HISS": 67, "r²SCAN": 63}, "Huang_Rhys_factor": {"HSE06": 21.0, "DD-r²SCAN": 21.0, "HISS": 21.0, "r²SCAN": 21.0}}], "electron_capture": {"reaction": "O_i(+1) + e⁻ → O_i(0)", "centre": "attractive", "energy_released_eV": {"HSE06": 2.57, "DD-r²SCAN": 2.71, "HISS": 2.76, "r²SCAN": 2.35}, "barrier_on_the_curves_eV": {"HSE06": "not found, as the level stops moving", "DD-r²SCAN": "not found, as the level stops moving", "HISS": "not found, as the level stops moving", "r²SCAN": "not found, as the level stops moving"}, "Marcus's_barrier_eV": {"HSE06": 0.31, "DD-r²SCAN": 0.35, "HISS": 0.27, "r²SCAN": 0.32}, "emitted_light_eV": {"HSE06": 1.17, "DD-r²SCAN": 1.32, "HISS": 1.3, "r²SCAN": 1.02}, "no_cross_section": "No usable electron–phonon coupling was obtained."}, "hole_capture": {"reaction": "O_i(0) + h⁺ → O_i(+1)", "centre": "neutral", "energy_released_eV": {"HSE06": 0.57, "DD-r²SCAN": 0.79, "HISS": 0.92, "r²SCAN": 0.26}, "barrier_rests_on_an_extended_curve_in": "HSE06, DD-r²SCAN, HISS and r²SCAN", "Marcus's_barrier_eV": {"HSE06": 0.1, "DD-r²SCAN": 0.06, "HISS": 0.05, "r²SCAN": 0.17}, "absorbed_light_that_frees_the_carrier_eV": {"HSE06": 1.97, "DD-r²SCAN": 2.18, "HISS": 2.38, "r²SCAN": 1.59}, "no_cross_section": "No usable electron–phonon coupling was obtained."}, "agreement_between_methods": {"the_level_lies": {"in the gap's lower half": "HSE06, DD-r²SCAN, HISS and r²SCAN"}, "the_electron's_capture_is": {"inverted": "HSE06, DD-r²SCAN, HISS and r²SCAN"}, "the_hole's_capture_is": {"not inverted": "HSE06, DD-r²SCAN, HISS and r²SCAN"}, "range_of_λ_among_the_hybrids_as_percent_of_its_mean": 13}, "atoms_in_HSE06": {"orbital_that_takes_the_carrier": "By Löwdin's projections at x = 0.5 and one k-point, which can make like atoms differ, it has 52% on C1 (mostly p), 9% on O1 (mostly p) and 8% on C4 (mostly p), and 3% on the half of the atoms that is furthest from the defect.", "bonds_and_near_distances_that_change_most_Å_from_+1_to_0": ["Si2–C1 2.526 → 1.866", "Si2–O1 1.757 → 2.082", "Si1–O1 1.753 → 1.590", "Si3–C4 1.930 → 1.842", "C2–Si2 1.825 → 1.901", "C3–Si2 1.832 → 1.898"], "columns": "atom | place at x = 0, in Å from the defect's middle | move to x = 1, in Å | moments at x = 0 and 1, in μB | Bader charges likewise", "nearest_atoms": ["O1 | 0.00 0.00 0.00 | -0.34 -0.23 -0.18 | 0.08 0.00 | -1.57 -1.50", "C1 | 0.99 -0.56 -0.78 | 0.00 0.42 0.19 | 0.53 0.00 | -0.95 -1.57", "Si1 | -1.20 -1.24 0.32 | -0.12 -0.14 0.01 | 0.02 0.00 | 2.95 2.98", "Si2 | 0.49 1.66 0.32 | 0.21 -0.11 -0.17 | 0.02 0.00 | 2.95 2.90", "C2 | -1.00 2.39 -0.43 | 0.08 -0.06 -0.01 | 0.01 0.00 | -2.87 -2.82", "C3 | 0.57 1.49 2.14 | 0.03 -0.05 -0.10 | 0.00 0.00 | -2.87 -2.84", "C4 | 2.08 2.28 -0.42 | 0.12 0.16 -0.03 | 0.02 0.00 | -2.82 -2.88", "Si3 | 2.11 4.11 0.20 | 0.03 0.06 -0.01 | 0.01 0.00 | 2.85 2.88"]}, "curves_in_HSE06": {"columns": "x | Q in u½Å | the cell's energy in eV above its own minimum, of O_i(+1) | of O_i(0). Brackets mark a point that the curve leaves out, as one charge's electrons are changing their state there or before it, and a dash one that wasn't obtained.", "points": ["-0.81 | -3.00 | 2.570 | (3.618)", "-0.59 | -2.20 | 1.390 | (2.512)", "-0.40 | -1.47 | 0.607 | (1.819)", "-0.27 | -1.00 | 0.270 | (1.539)", "0.00 | 0.00 | 0.000 | (1.310)", "0.25 | 0.93 | 0.147 | (1.224)", "0.50 | 1.86 | 0.392 | 0.874", "0.75 | 2.79 | 0.631 | 0.316", "1.00 | 3.71 | (0.838) | 0.000", "1.18 | 4.39 | (1.103) | 0.262", "1.27 | 4.71 | – | 0.620", "1.39 | 5.16 | – | 1.429", "1.50 | 5.59 | – | 2.637"]}, "host_crystal": {"primitive_cell_Å": ["3.0779 0.0000 0.0000", "-1.5390 2.6655 0.0000", "0.0000 0.0000 10.0772"], "supercell_matrix": [[0, 4, 0], [2, -1, -1], [-5, -2, 0]], "nearest_image_Å": 12.3, "means_over_directions_in_r²SCAN": {"optical_permittivity": 6.64, "static_permittivity": 10.0, "mean_longitudinal_optical_phonon_meV": 121}, "masses_of_one_band_and_valley_in_HSE06": {"electron": {"density_of_states": 0.35, "harmonic_mean": 0.34}, "hole": {"density_of_states": 1.6, "harmonic_mean": 0.68}}}, "notes_on_the_results": {"notes_with_values_in_HSE06_unless_they_name_another_method": ["This O_i(0) lies 0.19 eV above the lowest that was found at that charge, and so is metastable. The level between the two charges' lowest states is at 0.38 eV from the valence band's edge.", "In HSE06, DD-r²SCAN, HISS and r²SCAN the level stops moving along the line before it reaches the conduction band. An excited state, which an extended curve may follow, or other motions could still take it there, so this doesn't show that electrons are captured slowly.", "In HSE06 and HISS the curves leave out one or more points at or between the minima, from where the energy or slope breaks from their trend, so barriers beyond that are less sure."]}, "run_times": ["HSE06 relaxation and search for lower electronic states in our DFT code, 4 runs (161 atoms): 27 to 39 s each on one H100.", "HSE06 in our DFT code: both charges' relaxations, the points of both curves, and the searches for lower electronic states (161 atoms): 182 s on one H100.", "HSE06 relaxation of the perfect supercell, and band edges in the primitive cell, in our DFT code (160 atoms): 17 s on one H200.", "HSE06 electron–phonon couplings with the band edges in our DFT code (161 atoms): 103 s on one H100.", "DD-r²SCAN in our DFT code: both charges' relaxations, the points of both curves, and the searches for lower electronic states (161 atoms): 275 s on one H100.", "DD-r²SCAN relaxation of the perfect supercell, and band edges in the primitive cell, in our DFT code (160 atoms): 22 s on one H200.", "HISS in our DFT code: both charges' relaxations, the points of both curves, and the searches for lower electronic states (161 atoms): 255 s on one H100.", "HISS relaxation of the perfect supercell, and band edges in the primitive cell, in our DFT code (160 atoms): 24 s on one H200.", "r²SCAN in our DFT code: both charges' relaxations, the points of both curves, and the searches for lower electronic states (161 atoms): 1,538 s on 32 vCPUs (AMD EPYC 9755).", "r²SCAN relaxation of the perfect supercell, and band edges in the primitive cell, in our DFT code (160 atoms): 27 s on 32 vCPUs (AMD EPYC)."]}